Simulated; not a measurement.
{"series": "Loss of F from ZrFZ3 as a radical, in the gas", "what_changes": "the ligand Z, which stays", "about": "These values are gathered from the members' own records, and the series may have further members that aren't given here. A pair of members is compared in the methods that have both. The methods disagree on it if two put it in opposite orders, each by more than any stated margin, and it's otherwise too close to tell if one is within that margin. Signs are counted likewise. A percentage is null where the mean size is within the margin. Agreement between methods doesn't show that they're right.", "quantities": [{"quantity": "the reaction's enthalpy at 298 K, in kJ/mol", "methods_and_checks": ["Single points, in Gaussian bases, on PBE0-D3(BJ) structures, with shared vibrational and spin–orbit terms. CCSD(T) is in a triple-zeta basis, with MP2's correction to quadruple zeta. A member may never have been made. The check that follows covers only the members that are marked as within it. On 30 measured transition metals' bond enthalpies (nearly all to F, Cl or methyl, and none of them to Zr or Hf), ωB97M-V is off by a mean of 18 kJ/mol (4.8%), and passes the marks that were set beforehand."], "members": [{"member": "ZrF4 (Z = F)", "ωB97M-V": 651.7, "PBE0-D3(BJ)": 638.2, "r²SCAN-D4": 650.7, "ωB97M(2)": 648.6, "CCSD(T)": 650.5}, {"member": "ZrFCl3 (Z = Cl)", "ωB97M-V": 629.7, "PBE0-D3(BJ)": 619.1, "r²SCAN-D4": 634.6, "ωB97M(2)": 628.4, "CCSD(T)": 627.3}, {"member": "ZrF(NMe2)3 (Z = NMe2, dimethylamido)", "ωB97M-V": 664.0, "PBE0-D3(BJ)": 643.1, "r²SCAN-D4": 654.1, "ωB97M(2)": 658.5, "CCSD(T)": 655.6}, {"member": "ZrF(OH)3 (Z = OH, hydroxo)", "ωB97M-V": 647.2, "PBE0-D3(BJ)": 632.6, "r²SCAN-D4": 643.9, "ωB97M(2)": 641.5, "CCSD(T)": 642.5}, {"member": "ZrF(OMe)3 (Z = OMe, methoxo)", "ωB97M-V": 648.1, "PBE0-D3(BJ)": 631.8, "r²SCAN-D4": 641.6, "ωB97M(2)": 642.4, "CCSD(T)": 642.9}], "agreement": {"margin": 4.0, "all methods": {"on_each_member's_sign": {"agree": 5, "disagree": 0}, "on_each_pair's_order": {"agree": 7, "disagree": 0, "too_close_to_tell": 3}}, "PBE0-D3(BJ) against ωB97M-V": {"on_each_member's_sign": {"agree": 5, "disagree": 0}, "on_each_pair's_order": {"agree": 8, "disagree": 0, "too_close_to_tell": 2}, "mean_difference": -15.2, "mean_absolute_difference_as_percent_of_the_mean_size": 2.3, "mean_absolute_difference_in_changes_between_members_as_percent_of_their_mean_size": 32.0}, "r²SCAN-D4 against ωB97M-V": {"on_each_member's_sign": {"agree": 5, "disagree": 0}, "on_each_pair's_order": {"agree": 7, "disagree": 0, "too_close_to_tell": 3}, "mean_difference": -3.16, "mean_absolute_difference_as_percent_of_the_mean_size": 0.8, "mean_absolute_difference_in_changes_between_members_as_percent_of_their_mean_size": 48.0}, "ωB97M(2) against ωB97M-V": {"on_each_member's_sign": {"agree": 5, "disagree": 0}, "on_each_pair's_order": {"agree": 8, "disagree": 0, "too_close_to_tell": 2}, "mean_difference": -4.26, "mean_absolute_difference_as_percent_of_the_mean_size": 0.7, "mean_absolute_difference_in_changes_between_members_as_percent_of_their_mean_size": 15.6}, "CCSD(T) against ωB97M-V": {"on_each_member's_sign": {"agree": 5, "disagree": 0}, "on_each_pair's_order": {"agree": 8, "disagree": 0, "too_close_to_tell": 2}, "mean_difference": -4.38, "mean_absolute_difference_as_percent_of_the_mean_size": 0.7, "mean_absolute_difference_in_changes_between_members_as_percent_of_their_mean_size": 23.5}}}, {"quantity": "the length of the bond that breaks, in Å", "methods_and_checks": ["Relaxed in PBE0-D3(BJ), in the DFT code. On 33 measured gas-phase bond lengths, PBE0-D3(BJ) is off by a mean of 0.009 Å (0.5%), and passes the marks that were set beforehand."], "members": [{"member": "ZrF4 (Z = F)", "PBE0-D3(BJ)": 1.891}, {"member": "ZrFCl3 (Z = Cl)", "PBE0-D3(BJ)": 1.873}, {"member": "ZrF(NMe2)3 (Z = NMe2, dimethylamido)", "PBE0-D3(BJ)": 1.947}, {"member": "ZrF(OH)3 (Z = OH, hydroxo)", "PBE0-D3(BJ)": 1.917}, {"member": "ZrF(OMe)3 (Z = OMe, methoxo)", "PBE0-D3(BJ)": 1.926}]}]}